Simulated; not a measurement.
{"formula": "Au2Zn2In", "space_group": "I4/mmm", "property": "electric field gradients and quadrupole couplings", "method": {"name": "r²SCAN", "program": "dft", "known_error": "These runs use's own PAW data, which differ from the ground state's."}, "notes": ["The gradients are for atoms at rest. Vzz is the tensor's principal value of largest size. A coupling is the size of eQVzz/h, for the isotope's tabulated quadrupole moment Q (Stone, IAEA, INDC(NDS)-0833, 2021).", "Spin–orbit coupling is left out, which can move the gradients at and beside Au and In. In our tests it moved some heavy elements' by next to nothing, and Bi's in Bi₂Se₃ by over half."], "caution": "Some of these results are doubtful; see the notes after them.", "values": {"sites": {"Au": {"Vzz_1e21_V_per_m2": -27.5, "asymmetry": 0.0, "Vzz_axis": "along c (towards a neighbouring Au)", "isotope": "197Au", "quadrupole_coupling_size_MHz": 363, "highest_NQR_line_MHz": 182}, "Zn": {"Vzz_1e21_V_per_m2": -0.73, "asymmetry": 0.0, "isotope": "67Zn", "quadrupole_coupling_size_MHz": 2.15, "highest_NQR_line_MHz": 0.645}, "In": {"Vzz_1e21_V_per_m2": 5.72, "asymmetry": 0.0, "isotope": "115In", "quadrupole_coupling_size_MHz": 107, "highest_NQR_line_MHz": 17.8}}}, "structure": {"cell": {"a": 3.733, "c": 13.183}, "sites": [["Au", "4e", 0, 0, 0.3924], ["Zn", "4d", 0, 0.5, 0.25], ["In", "2a", 0, 0, 0]], "relaxed_in": "r²SCAN", "starting_structure": "a calculated one from the Alexandria database"}, "ground_state": {"method": "r²SCAN", "program": "dft", "energy_above_hull_meV_per_atom": 58, "magnetic_order": "none"}, "notes_on_the_results": {"notes": ["By Löwdin's projections in the DFT code, Au's d orbitals hold 9.71 electrons, and dxy + dx²−y² − (dxz + dyz)/2 − dz² is +0.02, with z along the axis of Vzz. These counts move charge from anions to cations, so they compare only between sites with like neighbours, and to about 0.03 electron. A positive imbalance makes Vzz more positive, but uneven p orbitals, which aren't counted, often outweigh it.", "The gradient at Au is less sure than the known error says. Those of linear gold(I) were 11 to 38% too small, and those of square-planar gold(III) up to 1.9 mm/s off, most of all where the measured one is near zero.", "At Zn and In, a coarser mesh of k-points may change the gradient by up to a quarter, or by 0.04 × 10²¹ V/m² where it is small."]}, "run_times": {"this_property": ["r²SCAN single point with electric field gradients (5 atoms, 4,608 k-points): 34 s on 4 vCPUs (Intel Xeon).", "r²SCAN single point with electric field gradients on a coarser k-mesh as a check (5 atoms, 2,304 k-points): 21 s on 4 vCPUs (Intel Xeon).", "r²SCAN single point (5 atoms, 1,125 k-points): 15 s on 4 vCPUs (AMD EPYC).", "Together these used 4.7 vCPU-minutes."]}}